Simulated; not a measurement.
{"formula": "Sc5CoZn4", "space_group": "P4/mmm", "property": "electric field gradients and quadrupole couplings", "method": {"name": "r²SCAN", "program": "our DFT code", "known_error": "In our tests on 74 crystals, none a known magnet or with a U, 83 quadrupole couplings lay typically 10% from the measured ones, but small ones can be far off, and in four salts with nearly degenerate d orbitals Fe's Mössbauer splittings were mostly 1.6 to 3 times too large."}, "notes": ["The gradients are for atoms at rest. Vzz is the tensor's principal value of largest size. A coupling is the size of eQVzz/h, for the isotope's tabulated quadrupole moment Q (Stone, IAEA, INDC(NDS)-0833, 2021). A site's number counts its element's sites in the structure's order.", "The gradients are those of the magnetic state, whose order, uneven filling of the orbitals or slight distortion can give a site a gradient or an asymmetry that the structure's symmetry forbids. Where it makes a site's atoms differ, the largest is given. An NQR line leaves out the hyperfine field of that order, which would split it.", "The remaining notes are on the crystal's structure and ground state.", "r²SCAN puts the magnetic metals Cr, Fe and Co too low in energy beside many of their compounds, so one that has been made can seem unstable, most of all where that element is among its competing phases.", "r²SCAN can give a metal moments that are too large, or that the real one lacks, and can choose the wrong order."], "caution": "Some of these results are doubtful; see the notes after them.", "structure": {"cell": {"a": 3.283, "c": 16.633}, "sites": [["Sc", "1a", 0, 0, 0], ["Sc", "2g", 0, 0, 0.2036], ["Sc", "2g", 0, 0, 0.4097], ["Co", "1d", 0.5, 0.5, 0.5], ["Zn", "2h", 0.5, 0.5, 0.1015], ["Zn", "2h", 0.5, 0.5, 0.3064]], "relaxed_in": "r²SCAN", "starting_structure": "a calculated one from the Alexandria database"}, "values": {"sites": {"Sc1": {"Vzz_1e21_V_per_m2": 0.03}, "Sc2": {"Vzz_1e21_V_per_m2": -0.25, "asymmetry": 0.0, "Vzz_axis": "along c", "isotope": "45Sc", "quadrupole_coupling_size_MHz": 1.35, "highest_NQR_line_MHz": 0.289}, "Sc3": {"Vzz_1e21_V_per_m2": 0.38, "asymmetry": 0.0, "Vzz_axis": "along c (towards a neighbouring Sc)", "isotope": "45Sc", "quadrupole_coupling_size_MHz": 2.04, "highest_NQR_line_MHz": 0.437}, "Co": {"Vzz_1e21_V_per_m2": 0.28, "asymmetry": 0.0, "isotope": "59Co", "quadrupole_coupling_size_MHz": 2.8, "highest_NQR_line_MHz": 0.599}, "Zn1": {"Vzz_1e21_V_per_m2": -0.05, "asymmetry": 0.0, "isotope": "67Zn", "quadrupole_coupling_size_MHz": 0.139, "highest_NQR_line_MHz": 0.042}, "Zn2": {"Vzz_1e21_V_per_m2": -0.95, "asymmetry": 0.0, "isotope": "67Zn", "quadrupole_coupling_size_MHz": 2.8, "highest_NQR_line_MHz": 0.839}}}, "ground_state": {"method": "r²SCAN", "program": "our DFT code", "energy_above_hull_meV_per_atom": 3, "magnetic_order": "ferromagnetic", "kind_of_order_is_decided_in_this_method": false}, "repeats": [{"of": "a calculation of field gradients", "report": ["Electric field gradients at Sc, by VASP in r²SCAN, for the crystal at rest. Vzz is the tensor's principal value of largest size, in 10²¹ V/m², and η its asymmetry. C_Q is the size of eQVzz/h, for ⁴⁵Sc, which has spin 7/2 and Q = −220 mb. Every atom is held where it was in our DFT code's calculation of the field gradients.", "Sc1: Vzz = +0.047 along c and η = 0, so ⁴⁵Sc has C_Q = 0.250 MHz and its highest NQR line at 0.054 MHz. A coarser mesh of k-points changes it by 34%.", "Sc2: Vzz = −0.24 along c and η = 0, so ⁴⁵Sc has C_Q = 1.26 MHz and its highest NQR line at 0.270 MHz.", "Sc3: Vzz = +0.40 along c (towards a neighbouring Sc) and η = 0, so ⁴⁵Sc has C_Q = 2.11 MHz and its highest NQR line at 0.452 MHz.", "Of these sites Sc3 counts, since its gradient is the largest.", "Vzz at other sites: Co +0.45, Zn1 −0.07, Zn2 −0.93.", "In our tests in r²SCAN, gradients of under 10²¹ V/m² differed between the two codes by 0.09 × 10²¹ or more at one site in ten.", "The number of sites follows from the structure, which the repeat holds, so it isn't checked."]}], "notes_on_the_results": {"notes": ["At Sc1, a coarser mesh of k-points changes the gradient by 57%.", "At Co, Zn1 and Zn2, a coarser mesh of k-points may change the gradient by up to a quarter, or by 0.04 × 10²¹ V/m² where it is small.", "At Sc1 the asymmetry comes out as 0.00, with Vzz along c, and 45Sc's coupling and highest NQR line as 0.153 and 0.033 MHz. Only Vzz is given as a value, and it shows only that the gradient is near zero, since in a metal so small a one may be mostly the k-mesh's noise.", "The remaining notes are on the crystal's structure and ground state.", "The magnetic order is undecided, since the lowest states are too close to rank with confidence."]}, "run_times": {"this_property": ["Our DFT code, r²SCAN single point with electric field gradients, 2 runs (10 atoms, spin-polarised): 43 s (1,024 k-points) and 76 s (2,352 k-points) on 16 vCPUs (AMD EPYC)."]}}